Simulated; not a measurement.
{"formula": "CdSnAs2", "space_group": "I-42d", "property": "surface energy and work function", "of": {"face": "(1 0 1)", "terminations": ["half a plane of As, with Cd at 0.68 Å, As at 1.38 Å and Sn at 2.04 Å beneath it as cut", "half a plane of As, with Cd at 0.68 Å, As at 1.38 Å and Sn at 2.04 Å beneath it as cut"]}, "method": {"name": "r²SCAN+rVV10 on a slab", "program": "dft", "known_error": "In our r²SCAN tests, work functions were 0.2 eV too low on average and up to 0.7 (37 faces of 16 crystals), and five elements' mean surface energies within 21% of measurement; compounds' are untested."}, "notes": ["The surface stress is rough: in our test on one face of a metal, it went from 0.8 to 1.9 N/m with the mesh and the thickness.", "The cut leaves half of one plane on each side, and a face that ends in a whole plane can have very different values.", "The cut breaks 7.3 Cd–As (2.64 Å) and 2.4 Sn–As (2.61 Å) bonds per nm², for the two new faces together.", "The slab's two sides end in the same planes, but their atoms may lie differently, so its energy and stress are their means, and any pair of numbers has one for each.", "The slab is bare and stoichiometric. A learned potential (PET-OMat) chose its cut and starting positions, from which r²SCAN+rVV10 relaxed it, with its middle held. A reconstruction may have been missed, and no other thickness was tried.", "The values leave out spin–orbit coupling."], "caution": "Some of these results are doubtful; see the notes after them.", "values": {"mean_surface_energy_J_per_m2": 0.74, "work_function_eV": null, "mean_tensile_surface_stress_averaged_over_directions_N_per_m": 1.4, "outer_atoms_move_out_from_slab_middle_A": [{"As": -0.29}, {"As": -0.15}]}, "structure": {"cell": {"a": 6.115, "c": 11.967}, "sites": [["Cd", "4a", 0, 0, 0], ["Sn", "4b", 0, 0, 0.5], ["As", "8d", 0.2541, 0.25, 0.125]], "relaxed_in": "r²SCAN+rVV10", "starting_structure": "a calculated one from the Materials Project", "slab": {"atoms": 48, "thickness_A": 16.3, "surface_cell": {"a": 7.38, "b": 11.37, "gamma": 101.8}}}, "ground_state": {"method": "r²SCAN+rVV10", "program": "dft", "energy_above_hull_meV_per_atom": 0, "magnetic_order": "none"}, "notes_on_the_results": {"notes": ["The crystal has next to no gap, but the slab has one of 0.73 eV, and its Fermi level is taken at the middle of that. So its levels are unreliable, and aren't given as values.", "Relaxing forms new As–As bonds of 2.48 Å.", "It moves Cd atoms by up to 2.3 Å, so the values are of a face that has rearranged, and may no longer end as it was cut.", "Another cut of this face gives 0.82 J/m², as the mean of its two sides.", "Another cut of this face gives 0.79 J/m², as the mean of its two sides.", "Another cut of this face, which the learned potential puts about as low or lower, wasn't calculated to the end or failed a check.", "The remaining notes are on the crystal's structure and ground state.", "The ground state's bands, in r²SCAN+rVV10, touch or overlap only slightly, and that functional can close a real gap."]}, "run_times": {"this_property": ["The learned potential PET-OMat, first guess at the structure, which DFT may not use (8 atoms): 9 s on 4 vCPUs (Intel Xeon).", "The learned potential PET-OMat, screening and relaxations of candidate slabs, 3 runs (at most 112 atoms): from 37 s (1 face) to 5.5 min (13 faces) on 16 vCPUs (AMD EPYC), summing to 6.9 min.", "r²SCAN+rVV10 relaxation in a fixed cell, 7 runs (cell with vacuum): from 8.9 min (24 atoms, 25 k-points, 4 steps) to 74 min (48 atoms, 20 k-points, 23 steps) on 16 vCPUs, summing to 3.5 h.", "r²SCAN+rVV10 single point, 13 runs: from 24 s (8 atoms, 960 k-points) to 24 min (48 atoms, 49 k-points, cell with vacuum) on 16 vCPUs, summing to 98 min.", "r²SCAN+rVV10 single point with band energies, 4 runs (cell with vacuum): from 7.4 min (24 atoms, 64 k-points, bands at 20 k-points) to 26 min (48 atoms, 49 k-points, bands at 20 k-points) on 16 vCPUs, summing to 64 min.", "Together these used 102 vCPU-hours.", "These runs were for 7 cuts of its faces together."]}}